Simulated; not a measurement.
{"film": "amorphous In–Zn oxide (In:Zn = 5:1)", "defect": "one added H", "method": "Plane-wave PAW DFT in VASP 6.6.1, with the potentials In_d, Ga_d_GW, Zn, O and H, at 450 eV, in a periodic amorphous cell of about 72 metal atoms, made self-consistent at the one k-point (¼, ¼, ¼). Each run begins with a rough one in PBEsol, which in a charged cell gives a BRMIX warning, as it starts from neutral atoms. Every run is a single point at a structure that r²SCAN relaxed in our DFT code, in a cell that a learned potential had quenched. A defect's structure is a minimum from a search about one site. It needn't be the lowest there, nor its charge the stable one. The cell has one defect for about 100 O, and a uniform background cancels any charge. Its O are matched to the perfect film's by the least movement, which also names any vacant site, and a distance from the defect is from the nearest of that site and its H. r²SCAN and LAK are meta-GGAs, and HSE06 is a screened hybrid. A shift is a core electron's binding energy, as XPS sees it, less its element's mean in the perfect cell. An initial-state shift has no hole, and is that of the depth of r²SCAN's 1s level, for the metals too. A shift with the hole comes from the cost in total energy of taking an electron from one atom's O 1s, In 3d, Ga 2p or Zn 2p shell and out of the cell, while the valence electrons relax, without spin, and the atoms and the other core electrons are held. That cost less the 1s level's depth is set against its mean over eight O, or two atoms of that metal, drawn at random from the perfect cell, and the difference is added to the initial-state shift. A defect's cell is aligned with the perfect one on the levels of the half of the atoms that lie furthest from the defect. The atoms described are any hydroxyl's O, the nearest metal to any H on metal and, where electrons are trapped, the nearby metal or pair of metals whose spheres gain most s electrons in r²SCAN. Beside an H, those must also match the metals that hold the electrons in our DFT code. If that leaves no O or no metal, the most changed one is added, which is that within 4 Å whose 1s level the defect moves most, up or down. In, Ga and Zn count as bonded to O within 2.65, 2.35 and 2.5 Å, and to H within 2.45, 2.2 and 2.25, and H to O within 1.3.", "film's_making": "The film is modelled by 7 cubic, periodic and stoichiometric cells of 174 atoms, with no surface and no hydrogen of their own. A learned potential cooled each from a melt, at 30 K/ps from 1,900 to 700 K, at no pressure. Most compositions were cooled more slowly, but those like this one then tend to crystallise. 1 more of this film's cells was dropped for beginning to crystallise. r²SCAN relaxed the cells to zero pressure, though a cube keeps a shear stress of about 1 GPa, and aged them: it put a vacancy (neutral, and +2) or a proton at each O, or a hydride beside each metal atom, relaxed, undid that and relaxed again, and kept any form that was over 0.04 eV lower with no O–O or metal–metal bond. A wider search can still find lower ones. A sputtered or ALD film isn't made so, and its structure may differ.", "known_errors": "An initial-state shift can have the wrong sign beside a defect: in our first 450 or so defects, r²SCAN's hole added 0.4 to 1.0 eV at a hydroxyl, and took 0.3 to 1.0 eV from a metal with trapped electrons, 0.2 ± 0.1 from a hydride's metal and 0.1 ± 0.2 from an O beside a vacancy. Beside a charged defect that was alone, with no free carriers, the shifts would be roughly 0.2 eV higher for each positive charge and lower for each negative one, which can be 100% of them, and that isn't added. The few drawn atoms leave the zero of the shifts with a hole unsure by about 0.04 eV, or 8% of a shift of 0.5 eV. In five defects' cells, a cutoff of 600 eV or four k-points moved r²SCAN's shifts by at most 0.01 eV, or 2% of their mean size. Between gases, such shifts were within about 5% of those of PySCF with all electrons, though each metal had only two or three gases. No larger cell was tried, and no second code has repeated a film.", "lab_check": "Against hydroxyls' measured O 1s shifts in eight crystalline hydroxides and oxyhydroxides, r²SCAN's were 14% (0.16 eV) off on average, mostly too small, which passes our bar of 25%. LAK's and HSE06's were 12% off. In amorphous InGaZnO₄, ZnGa₂O₄ and ZnAl₂O₄, seven separations of O 1s from a metal's line, less the same in that metal's own oxide, were 92% (0.23 eV) off in r²SCAN, which misses that bar, though the sources themselves scatter by 0.1 to 0.3 eV. The shifts of metal–metal bonds in GaSe and InSe had the right sign and were 33% too small, but are too few for a test. No shift at a vacancy or a hydride was checked.", "series": "XPS shifts: added H atoms in amorphous In–Zn oxide (In:Zn = 5:1)", "cell": {"name": "cell 3, site 139", "atoms_with_no_defect": "In60 Zn12 O102", "side_Å": 13.24, "film's_density_g/cm³": 6.63}, "charge": "−1", "hydrogen_is": "a hydroxyl", "atoms_within_4_Å_of_the_defect_or_described_below,_by_their_numbers_in_this_cell,_xyz_in_Å": "H 174: 0.00 0.00 0.00; O 80: 0.19 0.45 -0.84; O 143: -0.95 0.52 1.98; Zn 64: -2.42 -0.19 0.78; Zn 65: -1.38 -0.15 -2.34; In 48: 1.05 1.27 2.24; In 5: 0.13 2.69 -0.78; O 147: -2.38 -1.09 -1.01; O 96: 2.27 -1.61 -0.55; In 50: 2.53 0.31 -1.33; O 98: 2.60 1.34 0.67; In 47: 0.64 -2.61 -1.47; O 81: -0.29 -3.14 0.30; O 167: 1.64 -0.91 2.66; O 139: 0.13 -1.28 -3.09; O 166: -0.05 3.06 1.43; O 156: 2.18 2.37 -1.67; Zn 69: -2.14 -2.98 -0.24; In 42: 2.92 -2.07 1.39; O 120: -3.36 1.46 1.24; O 103: -3.05 -2.08 1.32; Zn 68: -1.95 2.68 2.14; In 29: -0.68 2.36 -3.63", "about_this_form": ["In r²SCAN this form's highest filled level lies over the conduction edge or within 0.3 eV of it, so in a larger cell the band may take its electrons.", "Its H is bonded as at charge +1, and metals nearby trap the two further electrons. Except in Ga-rich films with no In, such forms nearly always lie over their site's form at +1 in HSE06, even with the Fermi level at the conduction edge."], "atoms": [{"line": "O 1s of atom 80", "is": "a hydroxyl's O", "neighbours_(and_how_many_O_each_metal_has)": "Zn at 2.25 Å (4 O), In at 2.25 Å (4 O), In at 2.40 Å (6 O); H at 0.973 Å", "from_the_defect_Å": 0.97, "in_the_perfect_film": "Zn at 2.07 Å (4 O), In at 2.20 Å (5 O), In at 2.21 Å (6 O), In at 2.27 Å (5 O)", "moved_from_there_Å": 1.24, "initial-state_shift_in_r²SCAN_eV": 0.96, "of_which_the_change_from_the_perfect_film_eV": 0.52, "shift_with_the_hole_eV": {"r²SCAN": 1.38, "LAK": 1.48, "HSE06": 1.33}}, {"line": "In 3d of atom 5", "is": "a metal with a share of the trapped electrons", "neighbours": "O at 2.20, 2.24, 2.25 and 2.26 Å; nearest metal In at 2.98 Å", "from_the_defect_Å": 2.81, "in_the_perfect_film": "O at 2.09, 2.17, 2.21, 2.23, 2.29 and 2.35 Å; nearest metal In at 3.05 Å", "moved_from_there_Å": 0.79, "s_electrons_gained_in_r²SCAN": 0.13, "initial-state_shift_in_r²SCAN_eV": 0.95, "of_which_the_change_from_the_perfect_film_eV": 0.47, "shift_with_the_hole_eV": {"r²SCAN": 0.09, "LAK": 0.08, "HSE06": 0.03}}, {"line": "In 3d of atom 29", "is": "a metal with a share of the trapped electrons", "neighbours": "O at 2.11, 2.11, 2.14 and 2.18 Å; nearest metal Zn at 2.91 Å", "from_the_defect_Å": 4.38, "in_the_perfect_film": "O at 2.11, 2.11, 2.13, 2.14 and 2.20 Å; nearest metal Zn at 2.86 Å", "moved_from_there_Å": 0.14, "s_electrons_gained_in_r²SCAN": 0.1, "initial-state_shift_in_r²SCAN_eV": 0.03, "of_which_the_change_from_the_perfect_film_eV": 0.07, "shift_with_the_hole_eV": {"r²SCAN": -0.76, "LAK": -0.87, "HSE06": -0.87}}], "other_atoms_within_4_Å": {"columns": "the atom (and its neighbours), its distance from the defect in Å, its initial-state shift in r²SCAN, and the change in that from the perfect film, in eV", "rows": ["O 143 (In2Zn2) 2.26 -0.06 -0.01", "Zn 64 (4 O) 2.55 0.28 0.12", "Zn 65 (4 O) 2.72 0.45 0.40", "In 48 (6 O) 2.78 0.44 0.42", "O 147 (InZn3) 2.81 0.05 -0.04", "O 96 (In3) 2.83 0.20 -0.08", "In 50 (6 O, was 5 O) 2.87 0.45 -0.10", "O 98 (In4) 3.00 0.20 -0.02", "In 47 (5 O) 3.07 0.12 0.12", "O 81 (In2Zn) 3.17 0.24 0.02", "O 167 (In4) 3.25 0.48 0.00", "O 139 (In3Zn) 3.34 0.27 0.01", "O 166 (In2Zn2) 3.38 0.79 0.20", "O 156 (In4) 3.62 0.23 0.17", "Zn 69 (4 O) 3.68 0.13 0.04", "In 42 (5 O) 3.84 0.15 -0.07", "O 120 (InZn3) 3.86 -0.07 0.06", "O 103 (InZn3) 3.92 0.29 0.01", "Zn 68 (5 O) 3.95 0.34 0.23"]}, "initial-state_shifts_in_r²SCAN_of_the_cell's_101_O_other_than_a_hydroxyl's": {"mean_change_from_the_perfect_film_of_the_11_within_4_Å_eV": 0.03, "greatest_eV": {"here": 0.79, "at_the_same_sites_in_the_perfect_film": 0.75}, "number_over_+0.8_eV": {"here": 0, "at_the_same_sites_in_the_perfect_film": 0}}, "rough_addition_to_the_shifts_beside_the_defect_if_it_were_alone,_with_no_background_or_free_carriers,_as_a_point_charge_in_the_film's_calculated_static_permittivity_eV": -0.17, "mean_seconds_for_one_hole_on_16_vCPUs,_with_the_last_two_starting_from_r²SCAN's_orbitals": {"the start in PBEsol": 269, "r²SCAN": 421, "LAK": 544, "HSE06": 2743}, "run_times": ["r²SCAN ground state, with core levels and field gradients, in VASP, 2 runs (174 to 175 atoms): 578 to 604 s each on 16 vCPUs (AMD EPYC, Intel Xeon).", "single points with a core hole in r²SCAN, then LAK, then HSE06, in VASP, 3 runs (175 atoms): 2,499 to 5,820 s each on 16 vCPUs (AMD EPYC, Intel Xeon).", "LAK ground state, with core levels and field gradients, in VASP (175 atoms): 728 s on 16 vCPUs (AMD EPYC).", "HSE06 ground state, with core levels and field gradients, in VASP (175 atoms): 2,981 s on 16 vCPUs (Intel Xeon)."]}